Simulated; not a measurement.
{"formula": "Cu2BeSiTe4", "space_group": "I-42m", "property": "point defect", "of": {"defect": "N on Te's site"}, "method": {"name": "r²SCAN+rVV10 supercell at one k-point, searched from several starting structures in PBEsol, corrected for its size, and set against HSE06's band edges", "program": "VASP 6.6.1, with our DFT code for the band edges and the permittivity, and pydefect 0.10.1 for the correction", "known_error": "Twenty-four acceptors' levels were 0.26 eV from measured ones on average, and mostly too deep; formation energies were 0.5 eV off for Schottky and Frenkel pairs, nearly all in halides, and a like calculation of neutral oxygen vacancies was 0.8 eV off."}, "notes": ["Charges from +1 to −1 were calculated, in a supercell of 48 atoms whose images lie 10.9 Å apart. There, at one mean-value k-point, away from Γ, VASP relaxed eight defect structures with PBEsol, and then, with r²SCAN+rVV10, the best at each charge that the defect held. A relaxation stops, often at its first step in the second functional, once it is predicted to gain under 4 meV more in the first or 8 meV in the second, and that gain is counted. One that runs out of steps may have up to 50 meV left. The size correction (after Kumagai and Oba) uses a static permittivity of 11.9 to 12.0 by axis.", "N₂ is taken as no richer than at 1000 K and 1 bar, and all else is at 0 K.", "Only the nearest neighbours are listed, so longer bonds may be left out.", "The remaining notes are on the crystal's structure and ground state.", "The ground state's two gaps alone don't show whether spin–orbit coupling has inverted the bands.", "r²SCAN+rVV10 puts Cu's and Ag's filled d levels too high, so such a compound's gap is typically 0.6 to 1.1 eV too narrow, and can close.", "With spin–orbit coupling a gap in r²SCAN+rVV10 is usually too narrow, unless the bands are inverted, so it needn't be nearer the real one than the gap without."], "caution": "Some of these results are doubtful; see the notes after them.", "structure": {"cell": {"a": 5.786, "c": 11.838}, "sites": [["Cu", "4d", 0, 0.5, 0.25], ["Be", "2a", 0, 0, 0], ["Si", "2b", 0, 0, 0.5], ["Te", "8i", 0.244, 0.244, 0.1245]], "relaxed_in": "r²SCAN+rVV10", "starting_structure": "a calculated one, made by putting other elements into a structure from the Materials Project or the Crystallography Open Database and relaxing it with the learned potential PET-OMat"}, "values": {"host_band_gap_eV": 0.82, "stable_charges": [0, -1], "transition_levels": [{"charges": "0/-1", "above_valence_band_eV": 0.04, "below_conduction_band_eV": 0.78, "kind": "shallow acceptor"}], "formation_energy_with_fermi_level_at_valence_band_top_eV": {"0": 3.22, "-1": 3.26}, "formation_energy_with_fermi_level_in_mid_gap_eV": 2.85, "growth_for_these_energies": {"favours_the_defect": "most", "chemical_potentials_from_elements_at_0_K_eV": {"N": -2.52, "Te": -0.15}, "in_equilibrium_with": ["the phases into which the crystal would decompose, in its place", "solid BeTe from the Materials Project", "solid Cu₄Si from our own calculations", "solid Si₂Te₃ from our own calculations", "solid Cu₃SiTe₄ from Alexandria", "solid BeSiN₂ from the Materials Project"]}}, "ground_state": {"method": "r²SCAN+rVV10", "program": "our DFT code", "energy_above_hull_meV_per_atom": 33, "magnetic_order": "none"}, "notes_on_the_results": {"notes": ["Aligned by the mean electrostatic potential, HSE06's valence-band top lies 0.42 eV below r²SCAN+rVV10's, and its conduction-band bottom 0.08 eV above r²SCAN+rVV10's, whose gap is 0.31 eV with the supercell's settings. These values leave out spin–orbit coupling, which narrows the ground state's gap by 0.16 eV. Unless it is said below, a deep level stays put while those edges move, so its depth changes by that edge's shift.", "The level (0/−1) is shallow: no deeper state of its hole was found by a search that began in PBEsol, and a hydrogen-like model with a calculated band mass of 0.37 free-electron masses binds it by roughly 0.035 eV.", "At a charge of −1, it has 1 Be at 1.64 Å, 1 Si at 1.73 Å and 2 Cu at 2.02 Å, where Te had 1 Be at 2.48 Å, 2 Cu at 2.53 Å and 1 Si at 2.56 Å, and lies 0.4 Å off the site, and one Be atom has moved 0.8 Å towards the defect's site.", "These energies put the crystal 33 meV per atom above its competing phases of other formulas, so it is taken as level with them, which narrows the chemical potentials' range or fixes them."]}, "run_times": {"this_property": ["Our DFT code, r²SCAN single point, 2 runs (8 atoms): 6 s (75 k-points) and 17 s (200 k-points) on 4 vCPUs.", "Our DFT code, r²SCAN single point with band energies, 3 runs (8 atoms): from 8 s (5×5×5 k-mesh, bands at 4 k-points) to 18 s (147 k-points, bands at 71 k-points) on 4 vCPUs, summing to 35 s.", "Our DFT code, HSE06 single point with band energies (8 atoms, 75 k-points, bands at 3 k-points): 89 s on 16 vCPUs (AMD EPYC).", "Our DFT code, HSE06 single point (8 atoms, 75 k-points): 22 s on 16 vCPUs (AMD EPYC).", "Our DFT code, r²SCAN DFPT Γ-point phonons, permittivity and Born charges with their ground state (8 atoms, 200 k-points, further k-points of its own for the field's response): 2.7 min on 4 vCPUs (AMD EPYC 9R45).", "pydefect, finite-size charge corrections, 7 runs: 2 to 3 s each on 4 vCPUs (AMD EPYC), summing to 17 s.", "Its runs, timed or not, include those on the perfect crystal, and any on an element, but not those behind its hull of competing phases."]}}